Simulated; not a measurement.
{"formula": "Ca3CoRhO6", "space_group": "P-1", "property": "lattice thermal conductivity", "of": {"temperature_K": 300}, "method": {"name": "the phonons' Boltzmann equation with three-phonon, four-phonon and isotope scattering but none by spins, and wave-like tunnelling between branches, on forces from r²SCAN+U", "program": "The DFT code, phono3py 4.13 and FourPhonon 1.3, with our own scripts for the force constants", "known_error": "In our test of r²SCAN near 300 K on 7 crystals with such strongly damped phonons, it was typically a factor of 1.4 from the measured value, and mostly too low. None of those was a metal or a magnet, or held hydrogen."}, "notes": ["Those differ slightly, which adds to the error of any difference between the runs, and can by itself fail a check.", "Co and Rh are ordered here on sites with like surroundings, over which a real sample may mix them at random. The conductivity is the ordered model's. Scattering by disorder is left out, so the disordered alloy's may be several times lower, above all where it mixes unlike masses.", "The conductivity is a mean over directions, for the perfect lattice as it is at 0 K, whether or not that survives to this temperature.", "The force constants were fitted to the forces in 70 randomly displaced supercells, with Born charges found by perturbation theory with PBEsol+U, on the crystal as relaxed in that, with a U of 3.32 eV on Co and 3.5 eV on Rh.", "The forces are those of the antiferromagnetic state that was calculated, at 0 K. Heat that the spins carry is left out, and so is their scattering of phonons. That scattering would lower the lattice's part, above all where the spins are disordered. In our test at 300 K, MnF₂, MnO and MnTe, and NiO and Fe₂O₃ with a U, came out at 0.7 to 1.4 times their measured conductivities, but Cr₂O₃ at 3.4 times.", "The strongest bonds set the cubic forces' share, which says little of a loosely held atom.", "The carriers' medians are weighted by the heat that each mode carries, and that of the free path needn't be the product of the other two. These medians follow whichever modes still carry the heat, so more scattering can raise them.", "Branches are counted from the lowest at each wavevector.", "The phonons' mesh has 343 wavevectors, and a listed mode's share of the heat is that of all its equivalent wavevectors together. The modes nearest Γ also stand for the longer waves that the mesh misses, so their shares, and those of the lowest frequencies, depend on the mesh.", "Tunnelling between branches is in the conductivity, and is left out of the shares of the heat and of the medians.", "The grains' walls are taken to scatter every phonon. The values by axis within one grain have the bulk crystal's tunnelling.", "An element's sites are numbered in the order in which the structure lists them.", "The heat capacity and the diffusivity too are the vibrations' alone.", "Wavevectors q are in the reciprocal axes of the conventional cell.", "The remaining notes are on the crystal's structure and ground state.", "r²SCAN+U can choose the wrong magnetic order, or give one to a crystal that really has none.", "With a U, an order of the d orbitals can distort a crystal far more than it really does."], "caution": "Some of these results are doubtful; see the notes after them.", "structure": {"cell": {"a": 6.339, "b": 6.419, "c": 6.425, "alpha": 91.47, "beta": 91.88, "gamma": 91.81}, "sites": [["Ca", "2i", 0.1174, 0.385, 0.7482], ["Ca", "2i", 0.2503, 0.8861, 0.6136], ["Ca", "2i", 0.383, 0.7523, 0.1144], ["Co", "2i", 0.2489, 0.2571, 0.2446], ["Rh", "1a", 0, 0, 0], ["Rh", "1h", 0.5, 0.5, 0.5], ["O", "2i", 0.0376, 0.7015, 0.9084], ["O", "2i", 0.0896, 0.9581, 0.2945], ["O", "2i", 0.2039, 0.5509, 0.4152], ["O", "2i", 0.2954, 0.0846, 0.9482], ["O", "2i", 0.4114, 0.2058, 0.5439], ["O", "2i", 0.4631, 0.592, 0.7981]], "relaxed_in": "r²SCAN+U (U = 2.3 eV on Co)", "starting_structure": "a calculated one from the Materials Project"}, "values": {"conductivity_W_per_m_K": 1.9, "conductivity_by_axis_W_per_m_K": {"a": 2.1, "b": 1.9, "c": 1.8}, "principal_conductivities_W_per_m_K": [1.6, 1.7, 2.5], "isotopically_pure_conductivity_W_per_m_K": 1.9, "conductivity_in_100_nm_grains_W_per_m_K": 1.7, "conductivity_by_axis_within_one_100_nm_grain_W_per_m_K": {"a": 1.9, "b": 1.7, "c": 1.6}, "frequency_below_which_heat_is_carried_in_100_nm_grains_cm-1": {"50%": 76, "90%": 281}, "percent_of_heat_by_the_lowest_three_branches_in_100_nm_grains": 59, "lattice_thermal_diffusivity_mm2_per_s": 0.68, "isochoric_heat_capacity_MJ_per_m3_K": 2.85, "heat_carriers": {"median_free_path_nm": 7.5, "median_speed_km_per_s": 3.2, "median_lifetime_ps": 2.1, "percent_of_heat_capacity_that_carries_half_the_heat": 0.62}, "frequency_below_which_heat_is_carried_cm-1": {"50%": 67, "90%": 260}, "percent_of_heat_by_frequency_cm-1": {"0 to 50": 35, "50 to 100": 31, "100 to 150": 12, "150 to 200": 6, "200 to 250": 5, "250 to 300": 3, "300 to 350": 1, "350 to 400": 1, "400 to 450": 0, "over 450": 5}, "percent_of_heat_by_branch": {"1": 18, "2": 34, "3": 13, "4": 5, "5": 2, "6": 2, "7 to 66": 27}, "modes_that_carry_the_most_heat": [{"branch": 2, "at": "q = (0, 0, 1/7)", "equivalent_wavevectors": 2, "frequency_cm-1": 28, "speed_km_per_s": 3.9, "lifetime_ps": 18, "percent_of_heat": 4.0}, {"branch": 2, "at": "q = (1/7, 0, 0)", "equivalent_wavevectors": 2, "frequency_cm-1": 29, "speed_km_per_s": 3.9, "lifetime_ps": 17, "percent_of_heat": 3.8}, {"branch": 2, "at": "q = (0, 1/7, 0)", "equivalent_wavevectors": 2, "frequency_cm-1": 28, "speed_km_per_s": 3.8, "lifetime_ps": 16, "percent_of_heat": 3.2}, {"branch": 1, "at": "q = (1/7, 0, 0)", "equivalent_wavevectors": 2, "frequency_cm-1": 26, "speed_km_per_s": 3.4, "lifetime_ps": 17, "percent_of_heat": 2.8}, {"branch": 1, "at": "q = (0, 1/7, 0)", "equivalent_wavevectors": 2, "frequency_cm-1": 24, "speed_km_per_s": 3.4, "lifetime_ps": 16, "percent_of_heat": 2.6}, {"branch": 3, "at": "q = (1/7, 0, 0)", "equivalent_wavevectors": 2, "frequency_cm-1": 51, "speed_km_per_s": 6.5, "lifetime_ps": 3.4, "percent_of_heat": 2.0}, {"branch": 2, "at": "q = (0, 1/7, 1/7)", "equivalent_wavevectors": 2, "frequency_cm-1": 41, "speed_km_per_s": 3.9, "lifetime_ps": 11, "percent_of_heat": 1.9}, {"branch": 1, "at": "q = (0, 0, 1/7)", "equivalent_wavevectors": 2, "frequency_cm-1": 23, "speed_km_per_s": 3.2, "lifetime_ps": 13, "percent_of_heat": 1.8}], "heat_capacity_weighted_anharmonic_linewidth_percent_of_frequency": 5.7, "cubic_forces_at_classical_thermal_displacements_percent_of_harmonic": 16, "four_phonon_percent_of_heat_carrying_phonons_scattering": 14, "tunnelling_percent_of_conductivity": 37}, "ground_state": {"method": "r²SCAN+U", "program": "dft", "energy_above_hull_meV_per_atom": 20, "magnetic_order": "antiferromagnetic", "kind_of_order_is_decided_in_this_method": false}, "notes_on_the_results": {"notes": ["The direction of the lowest principal value lies 31° from c.", "The conductivity would be 12% higher without four-phonon scattering, and unchanged in the relaxation-time approximation.", "Our own correction for the longest sound waves, which phono3py's mesh samples poorly, gives 10% of the conductivity.", "Tunnelling isn't calculated again for the mean values without four-phonon scattering, with one isotope of each element and in grains, but is held at 0.73 W/(m K).", "By the fitted force constants, the lowest optical mode at Γ is 68 cm⁻¹, with 75% of its kinetic energy on Co, 13% on O and 12% on Ca; and the lowest mode of the waves that double the cell, at q = (0, 1/2, 1/2), is 41 cm⁻¹, with 51% of its kinetic energy on O (15% on O2 and 15% on O5), 38% on Co and 12% on Ca.", "At 300 K its phonons are strongly damped. Heat then also shifts their frequencies, which is left out, and can change the value by a third or more.", "A separate calculation of its harmonic spectrum, by frozen waves, found no imaginary mode at its own wavevectors.", "The remaining notes are on the crystal's structure and ground state.", "The crystal's structure is within 0.1 Å of space group C2/c.", "The crystal's relaxation began in space group R-3c with 22 atoms in the primitive cell, and didn't keep that symmetry.", "The magnetic order is undecided, since the lowest states are too close to rank with confidence.", "The crystal has moments on Rh, which has no U, and in our tests on such compounds the gap in r²SCAN+U was typically a third of HSE06's.", "The ground state leaves out spin–orbit coupling, which is strong on Rh, and can change or remove the moments, and with them the order and any gap."]}, "run_times": {"this_property": ["Drawing of randomly displaced supercells: 6 s on 4 vCPUs (Intel Xeon).", "r²SCAN+U single point, 35 runs (spin-polarised): from 8.0 min (132 atoms, 12 k-points) to 88 min (220 atoms, 9 k-points) on 16 vCPUs (AMD EPYC), summing to 12 h.", "r²SCAN+U single point, 39 runs (spin-polarised): from 12 min (176 atoms, 16 k-points) to 64 min (220 atoms, 18 k-points) on 32 vCPUs (AMD EPYC), summing to 15 h.", "PBEsol+U single point, 5 runs (44 atoms, spin-polarised): from 23 s (24 k-points) to 80 s (96 k-points) on 16 vCPUs (AMD EPYC), summing to 3.2 min.", "PBEsol+U search for the lowest filling of the orbitals (44 atoms, 6 k-points, spin-polarised, light settings): 9.4 min on 4 vCPUs (AMD EPYC).", "PBEsol+U single point (44 atoms, 24 k-points, spin-polarised): 64 s on 16 vCPUs (AMD EPYC).", "PBEsol+U relaxation, 2 runs (44 atoms, spin-polarised): 66 s (72 k-points, 2 steps) and 3.3 min (40 k-points, 13 steps) on 16 vCPUs (AMD EPYC).", "PBEsol+U single point with band energies, 2 runs (44 atoms, 72 k-points, spin-polarised): 82 s (bands at 59 k-points) and 2.2 min (bands at 154 k-points) on 16 vCPUs (AMD EPYC).", "PBEsol+U DFPT permittivity and Born charges with their ground state (44 atoms, 72 k-points, 96-point k-mesh for the field's response in a reduced basis, spin-polarised): 39 min on 32 vCPUs (Intel Xeon).", "phono3py and FourPhonon, phonon Boltzmann transport with three-phonon scattering and randomly sampled four-phonon processes, after a fit of force constants to given forces (22 atoms, 343 three-phonon q-points): 18 min on 16 vCPUs (Intel Xeon).", "Together these used 695 vCPU-hours."]}}